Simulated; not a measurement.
{"material": "TaB on AlGaSb₂(001)", "family": "metallic compounds on III–V and II–VI semiconductors", "design": {"semiconductor": "AlGaSb2", "face": "(001)", "contact": "TaB"}, "name": "TaB on AlGaSb₂(001)", "semiconductor": "AlGaSb2", "semiconductor_face": "(001)", "contact": "TaB", "contact_structure": "relaxed from COD 2310099", "contact_space_group": "Cmcm", "spin": "none, so any magnetic order is left out", "terminating_element": null, "segregated_element": null, "method": "Periodic cells of alternating semiconductor and contact, each with two interfaces and its own orientation of the contact, which takes the strain. The learned potential PET-MAD chose each cell's endings and arrangement. Our DFT code then relaxed all but the semiconductor's middle in r²SCAN (PAW, 480 eV). A barrier joins r²SCAN's Fermi level to the bulk's HSE06 band edges through the electrostatic potential in that middle, with spin–orbit coupling in the valence edge. It and the interface energy are means of the cell's two interfaces. The interface energy is against the bulk semiconductor and the strained contact, whose strain energy is the learned potential's, at the chemical potentials given, which are in the middle of any range that is left free, and against the pure element for any added atoms. That with no reservoir has each cell at the potentials that favour it least, of those that the two crystals allow with the difference between the two mixed elements held as given. A relaxation has settled once its forces are under 0.12 eV/Å and the next step promises under 0.03 eV, or once they are under 0.35 eV/Å and two steps have gained under 0.03 eV.", "check_against_measurements": {"summary": "This method failed its comparison with measurements on such contacts. Against 47 published barriers of cleanly laid contacts on III–V crystals, nearly all pure metals and two on an antimony-covered face, it was 0.30 eV off (root mean square), and 0.19 eV too low on average. The difference between two contacts on one crystal was 0.22 eV off, which is worse than the 0.17 eV of predicting none, though the difference between two semiconductors under one metal did beat that. These compounds, the ordered alloys and interface energies are unchecked. So these values are this method's, and aren't known to be a real contact's.", "properties": {}}, "notes": ["every interface is clean and at 0 K; the search lets the outer 3 to 4 Å of each crystal mix, which for a reactive metal can take up most or all of the contact, as that may be only 11 Å thick", "the search is short and can miss the lowest arrangement, and the barriers have no image lowering or band bending", "the k-mesh is shifted to leave out the zone's centre, so states at a band's very edge aren't sampled; a negative barrier means that the Fermi level lies in the band, and its size is rough", "VASP supplied the band edges' small steps from the k-mesh to the true extrema, and the spin–orbit shift", "the two mixed elements' chemical potentials differ as the energies of formation of AlSb and GaSb do, or as nearly as the contact allows", "AlGaSb₂ is an ordered crystal, which stands for the alloy with equal parts", "a parent compound's calculated gap is 0.2 to 0.4 eV too narrow, so this crystal's is probably narrower than the real alloy's"], "caution": "Some of these results are doubtful; see the notes after them.", "electron_barrier_eV": 0.56, "hole_barrier_eV": 0.29, "hse06_band_gap_eV": 0.85, "interface_energy_J_per_m2": 2.14, "interface_energy_with_no_reservoir_J_per_m2": 2.47, "values_are": "means over the cells", "cells_without_a_result": 0, "barrier_standard_error_eV": 0.12, "barrier_standard_error_is": "from these cells' scatter", "chemical_potentials_against_the_elements_eV": {"Al": -0.3, "Ga": -0.23, "Sb": -0.23, "Ta": -0.88, "B": -0.88}, "cells": [{"contact_face": "(001)", "contact_strains_percent": [0.4, -0.3], "area_angstrom2": 114.0, "formula": "Al31B64Ga24Sb50Ta65", "electron_barrier_eV": 0.34, "hole_barrier_eV": 0.51, "interface_energy_J_per_m2": 1.99, "rough_electron_barriers_at_the_semiconductors_upper_and_lower_faces_from_the_field_in_its_middle_eV": [0.21, 0.46], "k_mesh": [4, 2, 1], "largest_force_eV_per_angstrom": 0.074, "relaxation_settled": true, "thickest_mixed_layer_angstrom": 0.3, "contact_atoms": 129, "contact_atoms_over_3.6_angstrom_from_the_semiconductors": 81, "structure_from_the_learned_potential": {"lattice_angstrom": [[8.716, 0.0, 0.0], [0.0, 13.075, 0.0], [0.092, -2.476, 38.473]], "species": ["Ta", "Ta", "Ta", "Ta", "Ta", "Ta", "Ta", "Ta", "B", "B", "B", "B", "B", "B", "B", "B", "Ta", "Ta", "B", "B", "B", "B", "Ta", "Ta", "Ta", "Ta", "B", "B", "Ta", "Ta", "B", "B", "B", "B", "B", "B", "B", "B", "B", "B", "Ta", "Ta", "Ta", "Ta", "Ta", "Ta", "Ta", "Ta", "Al", "Al", "Al", "Al", "Al", "Al", "Sb", "Sb", "Sb", "Sb", "Sb", "Sb", "Sb", "Sb", "Ga", "Ga", "Ga", "Ga", "Ga", "Ga", "Sb", "Sb", "Sb", "Sb", "Sb", "Sb", "Al", "Al", "Al", "Al", "Al", "Al", "Sb", "Sb", "Sb", "Sb", "Sb", "Sb", "Ga", "Ga", "Ga", "Ga", "Ga", "Ga", "Sb", "Sb", "Sb", "Sb", "Sb", "Sb", "Al", "Al", "Al", "Al", "Al", "Al", "Sb", "Sb", "Sb", "Sb", "Sb", "Sb", "Ga", "Ga", "Ga", "Ga", "Ga", "Ga", "Sb", "Sb", "Sb", "Sb", "Sb", "Sb", "Al", "Al", "Al", "Al", "Al", "Al", "Sb", "Sb", "Sb", "Sb", "Sb", "Sb", "Ga", "Ga", "Ga", "Ga", "Ga", "Ga", "Sb", "Sb", "Sb", "Sb", "Sb", "Sb", "Ta", "Al", "Al", "Al", "Al", "Al", "Al", "Al", "Ta", "Ta", "Ta", "Ta", "Ta", "Ta", "Ta", "Ta", "B", "B", "B", "B", "B", "B", "B", "B", "B", "B", "B", "Ta", "B", "B", "Ta", "Ta", "B", "B", "B", "Ta", "Ta", "Ta", "Ta", "Ta", "B", "B", "B", "B", "B", "B", "B", "Ta", "B", "Ta", "Ta", "Ta", "Ta", "Ta", "Ta", "Ta", "Ta", "Ta", "Ta", "Ta", "Ta", "Ta", "Ta", "Ta", "B", "B", "B", "B", "B", "B", "B", "B", "Ta", "Ta", "Ta", "Ta", "Ta", "Ta", "Ta", "Ta", "B", "B", "B", "B", "B", "B", "B", "B"], "cartesian_positions_angstrom": [[8.382, 4.083, -15.412], [4.024, 8.992, -15.415], [4.026, 5.72, -15.407], [8.384, 7.356, -15.408], [8.386, 10.626, -15.396], [4.028, 2.446, -15.394], [8.384, 0.815, -15.394], [4.025, 12.256, -15.395], [1.45, 5.721, -15.43], [5.809, 7.355, -15.43], [5.81, 10.622, -15.422], [1.451, 2.45, -15.42], [1.448, 8.993, -15.411], [5.806, 4.081, -15.409], [5.81, 0.814, -15.403], [1.452, 12.257, -15.404], [2.219, 4.091, -13.847], [6.577, 8.986, -13.847], [4.746, 7.364, -13.85], [0.388, 5.713, -13.851], [0.39, 2.461, -13.836], [4.747, 10.614, -13.837], [6.555, 5.715, -13.822], [2.198, 7.362, -13.824], [6.565, 12.258, -13.814], [2.207, 0.817, -13.812], [0.367, 8.987, -13.811], [4.726, 4.086, -13.811], [6.548, 2.446, -13.798], [2.19, 10.629, -13.799], [4.738, 0.807, -13.798], [0.379, 12.266, -13.798], [1.428, 2.451, -12.376], [5.784, 10.624, -12.379], [1.416, 5.742, -12.385], [5.776, 7.334, -12.383], [1.387, 8.979, -12.306], [5.744, 4.092, -12.306], [5.771, 0.796, -12.283], [1.41, 12.276, -12.283], [4.017, 8.98, -12.273], [8.376, 4.096, -12.274], [4.024, 5.765, -12.215], [8.382, 7.311, -12.214], [8.389, 0.853, -12.195], [4.031, 12.223, -12.195], [4.016, 2.43, -12.186], [8.374, 10.642, -12.187], [2.155, 0.816, -10.919], [6.514, 12.252, -10.918], [6.497, 5.655, -10.921], [2.139, 7.413, -10.916], [6.514, 2.489, -10.927], [2.155, 10.584, -10.931], [6.484, 8.945, -10.771], [2.127, 4.132, -10.772], [0.042, 1.752, -9.334], [4.399, 11.328, -9.333], [0.051, 6.63, -9.276], [4.415, 6.449, -9.278], [4.484, 2.29, -9.199], [0.13, 10.786, -9.2], [-0.012, -0.184, -7.624], [8.736, 4.241, -7.837], [8.709, 8.684, -7.635], [4.347, 0.187, -7.621], [4.351, 4.395, -7.636], [4.377, 8.834, -7.837], [6.537, 13.075, -6.152], [6.537, 4.358, -6.152], [6.537, 8.716, -6.152], [2.179, 0.0, -6.152], [2.179, 4.358, -6.152], [2.179, 8.716, -6.152], [6.537, 10.896, -4.608], [6.537, 2.179, -4.608], [6.537, 6.537, -4.608], [2.179, 10.896, -4.608], [2.179, 2.179, -4.608], [2.179, 6.537, -4.608], [0.0, 10.896, -3.064], [8.716, 2.179, -3.064], [8.716, 6.537, -3.064], [4.358, 10.896, -3.064], [4.358, 2.179, -3.064], [4.358, 6.537, -3.064], [0.0, 0.0, -1.532], [8.716, 4.358, -1.532], [8.716, 8.716, -1.532], [4.358, 0.0, -1.532], [4.358, 4.358, -1.532], [4.358, 8.716, -1.532], [6.537, 13.075, 0.0], [6.537, 4.358, 0.0], [6.537, 8.716, 0.0], [2.179, 0.0, 0.0], [2.179, 4.358, 0.0], [2.179, 8.716, 0.0], [6.537, 10.896, 1.544], [6.537, 2.179, 1.544], [6.537, 6.537, 1.544], [2.179, 10.896, 1.544], [2.179, 2.179, 1.544], [2.179, 6.537, 1.544], [0.0, 10.896, 3.088], [8.716, 2.179, 3.088], [8.716, 6.537, 3.088], [4.358, 10.896, 3.088], [4.358, 2.179, 3.088], [4.358, 6.537, 3.088], [0.0, 0.0, 4.62], [8.716, 4.358, 4.62], [8.716, 8.716, 4.62], [4.358, 0.0, 4.62], [4.358, 4.358, 4.62], [4.358, 8.716, 4.62], [6.537, 13.075, 6.152], [6.537, 4.358, 6.152], [6.537, 8.716, 6.152], [2.179, 0.0, 6.152], [2.179, 4.358, 6.152], [2.179, 8.716, 6.152], [6.531, 10.89, 7.698], [6.532, 2.185, 7.694], [6.565, 6.538, 7.626], [2.21, 10.882, 7.684], [2.208, 2.192, 7.684], [2.128, 6.537, 7.693], [4.393, 6.534, 9.12], [8.644, 6.542, 9.251], [0.025, 10.789, 9.236], [0.021, 2.296, 9.238], [4.36, 10.946, 9.288], [4.364, 2.127, 9.284], [0.025, 0.01, 10.521], [4.303, 8.685, 10.688], [4.308, 4.382, 10.686], [8.588, 4.414, 10.899], [8.597, 8.67, 10.904], [4.29, 13.079, 10.943], [2.219, 5.046, 12.216], [2.218, 7.982, 12.221], [6.797, 12.953, 12.301], [6.348, 4.518, 12.513], [6.351, 8.51, 12.513], [1.767, 13.046, 12.593], [4.289, 13.043, 13.634], [4.164, 3.105, 13.876], [4.164, 9.908, 13.876], [4.164, 6.505, 13.887], [8.654, 4.868, 13.897], [8.653, 8.143, 13.901], [8.488, 1.617, 13.908], [8.498, 11.382, 13.921], [6.621, 6.509, 14.923], [2.275, 1.555, 15.109], [2.278, 11.46, 15.11], [2.324, 4.841, 15.132], [6.644, 3.275, 15.136], [2.324, 8.176, 15.136], [6.642, 9.738, 15.146], [6.656, 13.046, 15.178], [0.54, 9.778, 15.219], [0.54, 3.234, 15.218], [0.579, 6.508, 15.227], [4.891, 1.56, 15.239], [4.894, 11.454, 15.243], [4.856, 4.864, 15.242], [4.856, 8.15, 15.244], [0.494, 13.044, 15.304], [5.927, 4.889, 16.705], [5.926, 8.127, 16.709], [1.586, 6.509, 16.721], [8.471, 4.881, 16.72], [1.568, 3.239, 16.734], [1.567, 9.78, 16.736], [8.472, 8.134, 16.723], [4.114, 6.508, 16.728], [5.927, 1.604, 16.745], [1.559, 13.044, 16.748], [5.927, 11.414, 16.749], [4.116, 3.233, 16.737], [4.116, 9.782, 16.739], [8.469, 1.614, 16.748], [8.466, 11.401, 16.752], [4.104, 13.045, 16.767], [0.506, 6.509, 18.319], [0.505, 3.247, 18.324], [0.505, 9.77, 18.328], [4.863, 4.875, 18.323], [4.863, 8.142, 18.326], [4.865, 1.606, 18.338], [4.866, 11.41, 18.34], [6.65, 6.509, 18.285], [0.504, 13.045, 18.343], [6.644, 3.247, 18.309], [2.29, 4.878, 18.311], [2.29, 8.143, 18.313], [6.644, 9.772, 18.313], [2.288, 11.41, 18.32], [2.287, 1.607, 18.317], [6.648, 13.046, 18.332], [8.474, 1.609, 19.905], [4.116, 13.045, 19.912], [8.474, 4.88, 19.895], [4.116, 3.242, 19.902], [8.474, 8.142, 19.9], [4.118, 6.511, 19.896], [8.474, 11.408, 19.909], [4.116, 9.777, 19.906], [5.904, 1.608, 19.908], [1.543, 13.045, 19.908], [5.905, 4.88, 19.893], [1.545, 3.244, 19.899], [5.905, 8.141, 19.896], [1.546, 6.512, 19.9], [5.905, 11.41, 19.911], [1.545, 9.776, 19.906], [2.291, 1.608, 21.477], [6.648, 13.046, 21.492], [2.29, 4.881, 21.479], [6.648, 3.243, 21.48], [2.29, 8.146, 21.486], [6.65, 6.513, 21.472], [2.291, 11.411, 21.488], [6.65, 9.779, 21.485], [4.861, 1.606, 21.488], [0.504, 13.045, 21.484], [4.862, 4.878, 21.475], [0.504, 3.245, 21.476], [4.863, 8.146, 21.48], [0.502, 6.514, 21.483], [4.862, 11.411, 21.492], [0.502, 9.777, 21.489]]}, "structure_relaxed_in_r2scan": {"lattice_angstrom": [[8.716, 0.0, 0.0], [0.0, 13.075, 0.0], [0.124, -2.484, 38.518]], "species": ["Ta", "Ta", "Ta", "Ta", "Ta", "Ta", "Ta", "Ta", "B", "B", "B", "B", "B", "B", "B", "B", "Ta", "Ta", "B", "B", "B", "B", "Ta", "Ta", "Ta", "Ta", "B", "B", "Ta", "Ta", "B", "B", "B", "B", "B", "B", "B", "B", "B", "B", "Ta", "Ta", "Ta", "Ta", "Ta", "Ta", "Ta", "Ta", "Al", "Al", "Al", "Al", "Al", "Al", "Sb", "Sb", "Sb", "Sb", "Sb", "Sb", "Sb", "Sb", "Ga", "Ga", "Ga", "Ga", "Ga", "Ga", "Sb", "Sb", "Sb", "Sb", "Sb", "Sb", "Al", "Al", "Al", "Al", "Al", "Al", "Sb", "Sb", "Sb", "Sb", "Sb", "Sb", "Ga", "Ga", "Ga", "Ga", "Ga", "Ga", "Sb", "Sb", "Sb", "Sb", "Sb", "Sb", "Al", "Al", "Al", "Al", "Al", "Al", "Sb", "Sb", "Sb", "Sb", "Sb", "Sb", "Ga", "Ga", "Ga", "Ga", "Ga", "Ga", "Sb", "Sb", "Sb", "Sb", "Sb", "Sb", "Al", "Al", "Al", "Al", "Al", "Al", "Sb", "Sb", "Sb", "Sb", "Sb", "Sb", "Ga", "Ga", "Ga", "Ga", "Ga", "Ga", "Sb", "Sb", "Sb", "Sb", "Sb", "Sb", "Ta", "Al", "Al", "Al", "Al", "Al", "Al", "Al", "Ta", "Ta", "Ta", "Ta", "Ta", "Ta", "Ta", "Ta", "B", "B", "B", "B", "B", "B", "B", "B", "B", "B", "B", "Ta", "B", "B", "Ta", "Ta", "B", "B", "B", "Ta", "Ta", "Ta", "Ta", "Ta", "B", "B", "B", "B", "B", "B", "B", "Ta", "B", "Ta", "Ta", "Ta", "Ta", "Ta", "Ta", "Ta", "Ta", "Ta", "Ta", "Ta", "Ta", "Ta", "Ta", "Ta", "B", "B", "B", "B", "B", "B", "B", "B", "Ta", "Ta", "Ta", "Ta", "Ta", "Ta", "Ta", "Ta", "B", "B", "B", "B", "B", "B", "B", "B"], "cartesian_positions_angstrom": [[8.35, 4.085, -15.424], [3.992, 8.993, -15.424], [3.996, 5.717, -15.414], [8.354, 7.357, -15.416], [8.355, 10.63, -15.405], [3.998, 2.445, -15.403], [8.352, 0.815, -15.398], [3.995, 12.261, -15.397], [1.417, 5.718, -15.446], [5.774, 7.359, -15.448], [5.777, 10.623, -15.434], [1.417, 2.451, -15.433], [1.412, 8.994, -15.427], [5.769, 4.082, -15.426], [5.78, 0.812, -15.419], [1.421, 12.263, -15.42], [2.198, 4.092, -13.867], [6.555, 8.985, -13.87], [4.726, 7.363, -13.872], [0.367, 5.715, -13.873], [0.375, 2.458, -13.855], [4.733, 10.618, -13.856], [6.528, 5.712, -13.839], [2.171, 7.366, -13.838], [6.542, 12.259, -13.827], [2.184, 0.814, -13.824], [0.343, 8.99, -13.826], [4.702, 4.085, -13.826], [6.52, 2.448, -13.81], [2.16, 10.629, -13.809], [4.716, 0.81, -13.802], [0.356, 12.264, -13.804], [1.405, 2.452, -12.366], [5.764, 10.624, -12.367], [1.386, 5.743, -12.38], [5.746, 7.333, -12.38], [1.37, 8.982, -12.303], [5.73, 4.096, -12.306], [5.75, 0.804, -12.277], [1.388, 12.272, -12.279], [3.997, 8.981, -12.334], [8.354, 4.097, -12.335], [4.011, 5.754, -12.235], [8.37, 7.323, -12.234], [8.364, 0.85, -12.224], [4.006, 12.223, -12.224], [3.999, 2.451, -12.213], [8.356, 10.624, -12.211], [2.15, 0.797, -10.915], [6.508, 12.275, -10.916], [6.533, 5.632, -10.908], [2.172, 7.442, -10.907], [6.533, 2.519, -10.912], [2.173, 10.563, -10.912], [6.458, 8.943, -10.802], [2.1, 4.133, -10.799], [0.118, 1.743, -9.336], [4.48, 11.323, -9.333], [0.123, 6.635, -9.291], [4.485, 6.441, -9.29], [4.529, 2.279, -9.215], [0.168, 10.796, -9.216], [-0.0, -0.179, -7.623], [8.745, 4.24, -7.842], [8.709, 8.682, -7.644], [4.357, 0.177, -7.625], [4.35, 4.393, -7.644], [4.385, 8.831, -7.839], [6.537, 13.075, -6.152], [6.537, 4.358, -6.152], [6.537, 8.716, -6.152], [2.179, 0.0, -6.152], [2.179, 4.358, -6.152], [2.179, 8.716, -6.152], [6.537, 10.896, -4.608], [6.537, 2.179, -4.608], [6.537, 6.537, -4.608], [2.179, 10.896, -4.608], [2.179, 2.179, -4.608], [2.179, 6.537, -4.608], [0.0, 10.896, -3.064], [8.716, 2.179, -3.064], [8.716, 6.537, -3.064], [4.358, 10.896, -3.064], [4.358, 2.179, -3.064], [4.358, 6.537, -3.064], [0.0, 0.0, -1.532], [8.716, 4.358, -1.532], [8.716, 8.716, -1.532], [4.358, 0.0, -1.532], [4.358, 4.358, -1.532], [4.358, 8.716, -1.532], [6.537, 13.075, 0.0], [6.537, 4.358, 0.0], [6.537, 8.716, 0.0], [2.179, 0.0, 0.0], [2.179, 4.358, 0.0], [2.179, 8.716, 0.0], [6.537, 10.896, 1.544], [6.537, 2.179, 1.544], [6.537, 6.537, 1.544], [2.179, 10.896, 1.544], [2.179, 2.179, 1.544], [2.179, 6.537, 1.544], [0.0, 10.896, 3.088], [8.716, 2.179, 3.088], [8.716, 6.537, 3.088], [4.358, 10.896, 3.088], [4.358, 2.179, 3.088], [4.358, 6.537, 3.088], [0.0, 0.0, 4.62], [8.716, 4.358, 4.62], [8.716, 8.716, 4.62], [4.358, 0.0, 4.62], [4.358, 4.358, 4.62], [4.358, 8.716, 4.62], [6.537, 13.075, 6.152], [6.537, 4.358, 6.152], [6.537, 8.716, 6.152], [2.179, 0.0, 6.152], [2.179, 4.358, 6.152], [2.179, 8.716, 6.152], [6.513, 10.895, 7.701], [6.516, 2.178, 7.701], [6.566, 6.537, 7.628], [2.215, 10.888, 7.685], [2.217, 2.185, 7.687], [2.124, 6.536, 7.693], [4.388, 6.538, 9.113], [8.65, 6.532, 9.239], [0.018, 10.816, 9.196], [0.02, 2.246, 9.2], [4.354, 10.936, 9.305], [4.359, 2.132, 9.306], [0.117, -0.008, 10.55], [4.292, 8.654, 10.718], [4.303, 4.417, 10.709], [8.579, 4.364, 10.836], [8.573, 8.697, 10.837], [4.291, 13.07, 10.956], [2.152, 5.042, 12.235], [2.139, 7.988, 12.235], [6.844, 13.023, 12.366], [6.394, 4.417, 12.524], [6.389, 8.593, 12.523], [1.766, 13.048, 12.724], [4.304, 13.047, 13.654], [4.157, 3.113, 13.903], [4.159, 9.896, 13.905], [4.169, 6.508, 13.935], [8.64, 4.888, 13.963], [8.637, 8.124, 13.964], [8.498, 1.665, 13.934], [8.502, 11.343, 13.934], [6.628, 6.506, 15.024], [2.293, 1.568, 15.166], [2.294, 11.444, 15.163], [2.315, 4.852, 15.158], [6.633, 3.257, 15.196], [2.314, 8.161, 15.16], [6.632, 9.752, 15.198], [6.635, 13.042, 15.212], [0.555, 9.78, 15.26], [0.554, 3.23, 15.261], [0.569, 6.506, 15.284], [4.87, 1.57, 15.279], [4.872, 11.439, 15.278], [4.865, 4.856, 15.277], [4.866, 8.155, 15.277], [0.51, 13.042, 15.334], [5.91, 4.877, 16.761], [5.911, 8.133, 16.764], [1.575, 6.506, 16.775], [8.459, 4.878, 16.773], [1.571, 3.237, 16.766], [1.573, 9.775, 16.766], [8.457, 8.134, 16.774], [4.113, 6.506, 16.784], [5.918, 1.607, 16.782], [1.555, 13.042, 16.796], [5.919, 11.401, 16.782], [4.105, 3.226, 16.792], [4.105, 9.785, 16.794], [8.467, 1.612, 16.783], [8.467, 11.398, 16.783], [4.103, 13.042, 16.803], [0.512, 6.507, 18.37], [0.507, 3.24, 18.373], [0.507, 9.771, 18.375], [4.866, 4.872, 18.376], [4.865, 8.141, 18.376], [4.864, 1.597, 18.38], [4.865, 11.41, 18.381], [6.648, 6.506, 18.321], [0.507, 13.042, 18.386], [6.646, 3.246, 18.351], [2.285, 4.872, 18.344], [2.286, 8.141, 18.344], [6.647, 9.765, 18.353], [2.288, 11.409, 18.348], [2.288, 1.6, 18.346], [6.643, 13.04, 18.357], [8.467, 1.603, 19.94], [4.114, 13.04, 19.956], [8.471, 4.874, 19.937], [4.112, 3.234, 19.942], [8.472, 8.141, 19.941], [4.111, 6.508, 19.938], [8.467, 11.404, 19.944], [4.112, 9.774, 19.947], [5.899, 1.603, 19.941], [1.538, 13.041, 19.946], [5.898, 4.877, 19.931], [1.541, 3.236, 19.931], [5.899, 8.137, 19.936], [1.539, 6.508, 19.938], [5.902, 11.403, 19.942], [1.543, 9.776, 19.937], [2.297, 1.602, 21.509], [6.648, 13.037, 21.522], [2.29, 4.876, 21.512], [6.65, 3.237, 21.516], [2.289, 8.144, 21.52], [6.654, 6.509, 21.505], [2.295, 11.405, 21.521], [6.652, 9.772, 21.522], [4.861, 1.6, 21.522], [0.506, 13.04, 21.52], [4.867, 4.875, 21.511], [0.507, 3.235, 21.51], [4.866, 8.142, 21.519], [0.503, 6.509, 21.519], [4.865, 11.403, 21.529], [0.506, 9.777, 21.527]]}}, {"contact_face": "(010)", "contact_strains_percent": [3.0, -0.9], "area_angstrom2": 95.0, "formula": "Al24B54Ga24Sb45Ta54", "electron_barrier_eV": 0.72, "hole_barrier_eV": 0.13, "interface_energy_J_per_m2": 2.23, "rough_electron_barriers_at_the_semiconductors_upper_and_lower_faces_from_the_field_in_its_middle_eV": [0.81, 0.63], "k_mesh": [4, 4, 1], "largest_force_eV_per_angstrom": 0.124, "relaxation_settled": true, "thickest_mixed_layer_angstrom": 0.0, "contact_atoms": 108, "contact_atoms_over_3.6_angstrom_from_the_semiconductors": 72, "structure_from_the_learned_potential": {"lattice_angstrom": [[4.358, 8.716, 0.0], [-8.716, 4.358, 0.0], [2.361, -2.753, 40.862]], "species": ["Ta", "Ta", "Ta", "Ta", "Ta", "Ta", "Ta", "Ta", "Ta", "B", "B", "B", "B", "B", "B", "B", "B", "B", "B", "B", "B", "B", "B", "B", "B", "B", "B", "Ta", "Ta", "Ta", "Ta", "Ta", "Ta", "Ta", "Ta", "Ta", "Ga", "Ga", "Sb", "Sb", "Ga", "Ga", "Sb", "Sb", "Sb", "Al", "Al", "Al", "Al", "Al", "Sb", "Sb", "Sb", "Sb", "Sb", "Ga", "Ga", "Ga", "Ga", "Ga", "Sb", "Sb", "Sb", "Sb", "Sb", "Al", "Al", "Al", "Al", "Al", "Sb", "Sb", "Sb", "Sb", "Sb", "Ga", "Ga", "Ga", "Ga", "Ga", "Sb", "Sb", "Sb", "Sb", "Sb", "Al", "Al", "Al", "Al", "Al", "Sb", "Sb", "Sb", "Sb", "Sb", "Ga", "Ga", "Ga", "Ga", "Ga", "Sb", "Sb", "Sb", "Sb", "Sb", "Al", "Al", "Al", "Al", "Al", "Sb", "Sb", "Sb", "Sb", "Sb", "Ga", "Ga", "Ga", "Ga", "Ga", "Sb", "Sb", "Sb", "Sb", "Sb", "Al", "Al", "Al", "Al", "Ta", "Ta", "Ta", "Ta", "Ta", "Ta", "Ta", "Ta", "Ta", "B", "B", "B", "B", "B", "B", "B", "B", "B", "B", "B", "B", "B", "B", "B", "B", "B", "B", "Ta", "Ta", "Ta", "Ta", "Ta", "Ta", "Ta", "Ta", "Ta", "Ta", "Ta", "Ta", "Ta", "Ta", "Ta", "Ta", "Ta", "Ta", "B", "B", "B", "B", "B", "B", "B", "B", "B", "B", "B", "B", "B", "B", "B", "B", "B", "B", "Ta", "Ta", "Ta", "Ta", "Ta", "Ta", "Ta", "Ta", "Ta"], "cartesian_positions_angstrom": [[-1.558, 1.371, -17.397], [-4.469, 2.822, -17.395], [-5.91, 7.182, -17.392], [-1.554, 8.636, -17.392], [-4.47, 10.085, -17.387], [-7.364, 4.272, -17.387], [-0.112, 4.282, -17.383], [1.347, 7.179, -17.378], [-3.007, 5.731, -17.375], [0.625, 2.097, -16.662], [3.518, 7.906, -16.662], [-2.285, 3.55, -16.654], [-3.737, 7.908, -16.654], [0.619, 9.357, -16.655], [-5.187, 5.001, -16.653], [-2.277, 10.806, -16.653], [2.08, 4.995, -16.644], [-0.833, 6.464, -16.635], [-3.012, 2.092, -15.713], [-3.008, 9.36, -15.709], [1.35, 3.539, -15.697], [-4.462, 6.451, -15.678], [-0.106, 0.641, -15.679], [-0.103, 7.914, -15.672], [-5.919, 3.533, -15.639], [2.794, 6.45, -15.612], [-1.567, 5.016, -15.612], [-3.748, 11.527, -14.915], [0.619, 5.709, -14.889], [-6.638, 5.717, -14.885], [-3.755, 4.242, -14.888], [-0.831, 2.824, -14.882], [-2.283, 7.23, -14.872], [2.075, 8.658, -14.871], [-5.174, 8.628, -14.856], [-0.811, 10.09, -14.858], [-0.066, 0.582, -13.342], [-1.577, 5.002, -13.129], [1.334, 3.566, -13.025], [-4.41, 6.386, -13.024], [2.812, 6.546, -13.017], [-6.05, 3.657, -12.988], [-0.022, 7.815, -12.98], [-2.948, 2.179, -12.965], [-2.98, 9.536, -12.936], [-2.17, 11.156, -10.767], [2.305, 5.864, -10.599], [-2.119, 5.508, -10.614], [-2.293, 2.934, -10.406], [-6.556, 7.625, -10.377], [-4.32, 6.514, -9.321], [0.017, 6.496, -9.332], [-0.008, 2.177, -9.275], [-4.306, 10.966, -9.188], [-0.092, 10.86, -9.138], [-4.398, 4.386, -7.685], [-4.303, 8.7, -7.722], [0.005, 0.043, -7.668], [-0.002, 4.367, -7.705], [-0.017, 8.635, -7.696], [-6.537, 4.358, -6.152], [2.179, 4.358, -6.152], [2.179, 8.716, -6.152], [-2.179, 4.358, -6.152], [-2.179, 8.716, -6.152], [-2.179, 10.896, -4.608], [-6.537, 6.537, -4.608], [2.179, 6.537, -4.608], [-2.179, 2.179, -4.608], [-2.179, 6.537, -4.608], [-4.358, 2.179, -3.064], [-4.358, 6.537, -3.064], [-4.358, 10.896, -3.064], [0.0, 2.179, -3.064], [0.0, 6.537, -3.064], [-4.358, 4.358, -1.532], [-4.358, 8.716, -1.532], [0.0, 0.0, -1.532], [0.0, 4.358, -1.532], [0.0, 8.716, -1.532], [-6.537, 4.358, 0.0], [2.179, 4.358, 0.0], [2.179, 8.716, 0.0], [-2.179, 4.358, 0.0], [-2.179, 8.716, 0.0], [-2.179, 10.896, 1.544], [-6.537, 6.537, 1.544], [2.179, 6.537, 1.544], [-2.179, 2.179, 1.544], [-2.179, 6.537, 1.544], [-4.358, 2.179, 3.088], [-4.358, 6.537, 3.088], [-4.358, 10.896, 3.088], [0.0, 2.179, 3.088], [0.0, 6.537, 3.088], [-4.358, 4.358, 4.62], [-4.358, 8.716, 4.62], [0.0, 0.0, 4.62], [0.0, 4.358, 4.62], [0.0, 8.716, 4.62], [-6.537, 4.358, 6.152], [2.179, 4.358, 6.152], [2.179, 8.716, 6.152], [-2.179, 4.358, 6.152], [-2.179, 8.716, 6.152], [-2.166, 10.902, 7.68], [-6.544, 6.586, 7.715], [2.274, 6.525, 7.703], [-2.232, 2.181, 7.705], [-2.198, 6.491, 7.69], [0.045, 6.463, 9.137], [-0.057, 2.235, 9.226], [-0.04, 10.85, 9.296], [-4.371, 6.463, 9.296], [-4.279, 10.959, 9.315], [-3.073, 8.717, 10.234], [-5.418, 4.248, 10.581], [-0.536, 8.559, 10.63], [-8.011, 4.5, 10.703], [-0.413, 4.414, 10.754], [-2.802, 2.236, 12.879], [2.932, 6.772, 12.894], [1.379, 3.722, 12.894], [-4.279, 6.471, 12.962], [-2.748, 9.518, 12.989], [0.044, 8.037, 13.09], [-1.307, 5.132, 13.115], [0.144, 0.728, 13.14], [-5.8, 3.774, 13.152], [-5.041, 8.786, 14.774], [-2.102, 7.313, 14.813], [-0.629, 10.257, 14.825], [0.81, 5.882, 14.829], [2.246, 8.808, 14.831], [-6.469, 5.913, 14.834], [-3.527, 4.396, 14.837], [-3.562, 11.669, 14.837], [-0.656, 2.948, 14.847], [-5.726, 3.711, 15.543], [0.077, 8.064, 15.548], [-1.368, 5.142, 15.555], [0.076, 0.784, 15.556], [-4.278, 6.604, 15.614], [2.975, 6.605, 15.619], [-2.831, 9.507, 15.623], [-2.823, 2.245, 15.64], [1.524, 3.702, 15.658], [-3.563, 8.057, 16.567], [-5.002, 5.156, 16.58], [-0.65, 6.603, 16.587], [3.701, 8.052, 16.589], [-2.1, 10.958, 16.591], [2.258, 5.152, 16.593], [0.802, 9.517, 16.601], [-2.099, 3.69, 16.609], [0.804, 2.251, 16.613], [-7.185, 4.425, 17.312], [-1.375, 8.78, 17.318], [-2.825, 5.877, 17.322], [1.524, 7.334, 17.324], [-4.287, 10.228, 17.324], [0.073, 4.43, 17.332], [-5.728, 7.337, 17.332], [-4.288, 2.977, 17.33], [-1.37, 1.515, 17.336], [0.802, 9.512, 19.155], [3.709, 8.057, 19.152], [-2.104, 10.963, 19.149], [-0.65, 6.607, 19.152], [2.255, 5.154, 19.158], [-3.554, 8.058, 19.153], [-2.103, 3.7, 19.157], [0.805, 2.248, 19.157], [-5.008, 5.154, 19.152], [1.529, 7.332, 19.867], [-4.28, 10.237, 19.868], [-1.377, 8.785, 19.866], [0.077, 4.426, 19.872], [-5.734, 7.332, 19.872], [-2.829, 5.879, 19.868], [-1.376, 1.52, 19.87], [-7.187, 4.426, 19.866], [-4.282, 2.973, 19.869], [2.256, 8.785, 20.929], [-3.555, 11.69, 20.928], [-0.651, 10.237, 20.93], [0.802, 5.879, 20.93], [-5.007, 8.784, 20.932], [-2.103, 7.332, 20.93], [-0.649, 2.974, 20.935], [-6.46, 5.879, 20.933], [-3.556, 4.427, 20.93], [2.983, 6.606, 21.643], [-2.829, 9.511, 21.647], [0.075, 8.059, 21.642], [1.531, 3.702, 21.65], [-4.283, 6.606, 21.647], [-1.375, 5.154, 21.646], [0.077, 0.796, 21.645], [-5.734, 3.702, 21.645], [-2.828, 2.249, 21.647]]}, "structure_relaxed_in_r2scan": {"lattice_angstrom": [[4.358, 8.716, 0.0], [-8.716, 4.358, 0.0], [2.384, -2.788, 41.049]], "species": ["Ta", "Ta", "Ta", "Ta", "Ta", "Ta", "Ta", "Ta", "Ta", "B", "B", "B", "B", "B", "B", "B", "B", "B", "B", "B", "B", "B", "B", "B", "B", "B", "B", "Ta", "Ta", "Ta", "Ta", "Ta", "Ta", "Ta", "Ta", "Ta", "Ga", "Ga", "Sb", "Sb", "Ga", "Ga", "Sb", "Sb", "Sb", "Al", "Al", "Al", "Al", "Al", "Sb", "Sb", "Sb", "Sb", "Sb", "Ga", "Ga", "Ga", "Ga", "Ga", "Sb", "Sb", "Sb", "Sb", "Sb", "Al", "Al", "Al", "Al", "Al", "Sb", "Sb", "Sb", "Sb", "Sb", "Ga", "Ga", "Ga", "Ga", "Ga", "Sb", "Sb", "Sb", "Sb", "Sb", "Al", "Al", "Al", "Al", "Al", "Sb", "Sb", "Sb", "Sb", "Sb", "Ga", "Ga", "Ga", "Ga", "Ga", "Sb", "Sb", "Sb", "Sb", "Sb", "Al", "Al", "Al", "Al", "Al", "Sb", "Sb", "Sb", "Sb", "Sb", "Ga", "Ga", "Ga", "Ga", "Ga", "Sb", "Sb", "Sb", "Sb", "Sb", "Al", "Al", "Al", "Al", "Ta", "Ta", "Ta", "Ta", "Ta", "Ta", "Ta", "Ta", "Ta", "B", "B", "B", "B", "B", "B", "B", "B", "B", "B", "B", "B", "B", "B", "B", "B", "B", "B", "Ta", "Ta", "Ta", "Ta", "Ta", "Ta", "Ta", "Ta", "Ta", "Ta", "Ta", "Ta", "Ta", "Ta", "Ta", "Ta", "Ta", "Ta", "B", "B", "B", "B", "B", "B", "B", "B", "B", "B", "B", "B", "B", "B", "B", "B", "B", "B", "Ta", "Ta", "Ta", "Ta", "Ta", "Ta", "Ta", "Ta", "Ta"], "cartesian_positions_angstrom": [[-1.605, 1.38, -17.484], [-4.513, 2.837, -17.487], [-5.962, 7.188, -17.49], [-1.604, 8.643, -17.494], [-4.514, 10.096, -17.487], [-7.414, 4.28, -17.485], [-0.158, 4.294, -17.476], [1.301, 7.193, -17.479], [-3.055, 5.743, -17.475], [0.572, 2.108, -16.739], [3.47, 7.914, -16.731], [-2.326, 3.563, -16.736], [-3.793, 7.922, -16.758], [0.569, 9.373, -16.74], [-5.241, 5.011, -16.749], [-2.318, 10.817, -16.733], [2.036, 5.009, -16.726], [-0.88, 6.472, -16.723], [-3.045, 2.102, -15.789], [-3.056, 9.375, -15.801], [1.304, 3.56, -15.776], [-4.506, 6.47, -15.785], [-0.146, 0.647, -15.75], [-0.146, 7.935, -15.77], [-5.97, 3.554, -15.745], [2.751, 6.464, -15.735], [-1.611, 5.03, -15.735], [-3.788, 11.517, -14.976], [0.572, 5.722, -14.954], [-6.683, 5.748, -14.966], [-3.811, 4.231, -14.972], [-0.872, 2.852, -14.934], [-2.326, 7.272, -14.978], [2.018, 8.678, -14.948], [-5.215, 8.638, -14.927], [-0.847, 10.121, -14.909], [-0.122, 0.578, -13.453], [-1.68, 5.155, -13.17], [1.329, 3.608, -13.044], [-4.399, 6.305, -13.059], [2.765, 6.656, -13.02], [-6.276, 3.769, -12.975], [-0.012, 7.765, -12.978], [-2.981, 2.21, -13.012], [-3.003, 9.587, -12.977], [-2.156, 11.204, -10.774], [2.333, 5.922, -10.606], [-2.101, 5.542, -10.641], [-2.258, 2.952, -10.419], [-6.521, 7.672, -10.369], [-4.3, 6.516, -9.304], [0.037, 6.47, -9.292], [0.028, 2.164, -9.286], [-4.273, 10.955, -9.166], [-0.062, 10.852, -9.163], [-4.401, 4.378, -7.679], [-4.296, 8.691, -7.699], [0.011, 0.038, -7.658], [0.001, 4.349, -7.68], [-0.018, 8.635, -7.691], [-6.537, 4.358, -6.152], [2.179, 4.358, -6.152], [2.179, 8.716, -6.152], [-2.179, 4.358, -6.152], [-2.179, 8.716, -6.152], [-2.179, 10.896, -4.608], [-6.537, 6.537, -4.608], [2.179, 6.537, -4.608], [-2.179, 2.179, -4.608], [-2.179, 6.537, -4.608], [-4.358, 2.179, -3.064], [-4.358, 6.537, -3.064], [-4.358, 10.896, -3.064], [0.0, 2.179, -3.064], [0.0, 6.537, -3.064], [-4.358, 4.358, -1.532], [-4.358, 8.716, -1.532], [0.0, 0.0, -1.532], [0.0, 4.358, -1.532], [0.0, 8.716, -1.532], [-6.537, 4.358, 0.0], [2.179, 4.358, 0.0], [2.179, 8.716, 0.0], [-2.179, 4.358, 0.0], [-2.179, 8.716, 0.0], [-2.179, 10.896, 1.544], [-6.537, 6.537, 1.544], [2.179, 6.537, 1.544], [-2.179, 2.179, 1.544], [-2.179, 6.537, 1.544], [-4.358, 2.179, 3.088], [-4.358, 6.537, 3.088], [-4.358, 10.896, 3.088], [0.0, 2.179, 3.088], [0.0, 6.537, 3.088], [-4.358, 4.358, 4.62], [-4.358, 8.716, 4.62], [0.0, 0.0, 4.62], [0.0, 4.358, 4.62], [0.0, 8.716, 4.62], [-6.537, 4.358, 6.152], [2.179, 4.358, 6.152], [2.179, 8.716, 6.152], [-2.179, 4.358, 6.152], [-2.179, 8.716, 6.152], [-2.124, 10.909, 7.672], [-6.56, 6.586, 7.683], [2.296, 6.529, 7.703], [-2.203, 2.176, 7.707], [-2.168, 6.492, 7.671], [0.067, 6.461, 9.138], [-0.027, 2.247, 9.238], [-0.005, 10.846, 9.311], [-4.376, 6.524, 9.216], [-4.229, 10.983, 9.31], [-3.032, 8.736, 10.239], [-5.302, 4.325, 10.578], [-0.491, 8.544, 10.66], [-8.057, 4.508, 10.767], [-0.465, 4.426, 10.778], [-2.803, 2.168, 12.911], [2.8, 6.872, 12.837], [1.363, 3.686, 12.944], [-4.248, 6.149, 12.825], [-2.842, 9.423, 13.024], [0.009, 8.018, 13.112], [-1.344, 5.079, 13.146], [0.138, 0.677, 13.197], [-5.839, 3.785, 13.217], [-5.061, 8.773, 14.85], [-2.163, 7.282, 14.867], [-0.664, 10.232, 14.879], [0.791, 5.845, 14.884], [2.218, 8.765, 14.915], [-6.46, 5.926, 14.9], [-3.548, 4.351, 14.916], [-3.605, 11.616, 14.906], [-0.684, 2.924, 14.915], [-5.76, 3.687, 15.652], [0.037, 8.027, 15.645], [-1.4, 5.12, 15.651], [0.06, 0.763, 15.656], [-4.301, 6.596, 15.703], [2.949, 6.563, 15.723], [-2.849, 9.48, 15.73], [-2.854, 2.21, 15.724], [1.494, 3.684, 15.742], [-3.589, 8.043, 16.662], [-5.02, 5.134, 16.663], [-0.682, 6.582, 16.645], [3.68, 8.028, 16.677], [-2.124, 10.936, 16.672], [2.235, 5.123, 16.686], [0.768, 9.487, 16.678], [-2.118, 3.672, 16.694], [0.782, 2.226, 16.689], [-7.209, 4.403, 17.403], [-1.405, 8.759, 17.416], [-2.85, 5.862, 17.422], [1.499, 7.304, 17.418], [-4.303, 10.21, 17.43], [0.05, 4.407, 17.428], [-5.755, 7.312, 17.431], [-4.315, 2.95, 17.425], [-1.39, 1.488, 17.424], [0.778, 9.486, 19.242], [3.686, 8.035, 19.24], [-2.126, 10.941, 19.24], [-0.676, 6.582, 19.236], [2.231, 5.131, 19.246], [-3.577, 8.035, 19.245], [-2.126, 3.676, 19.24], [0.781, 2.224, 19.244], [-5.033, 5.13, 19.238], [1.506, 7.309, 19.966], [-4.304, 10.215, 19.967], [-1.399, 8.763, 19.964], [0.052, 4.403, 19.966], [-5.757, 7.308, 19.97], [-2.854, 5.856, 19.964], [-1.399, 1.496, 19.965], [-7.209, 4.403, 19.967], [-4.306, 2.952, 19.966], [2.234, 8.764, 21.018], [-3.576, 11.666, 21.022], [-0.674, 10.217, 21.02], [0.779, 5.857, 21.018], [-5.031, 8.762, 21.021], [-2.126, 7.309, 21.02], [-0.673, 2.951, 21.018], [-6.483, 5.856, 21.026], [-3.579, 4.404, 21.017], [2.962, 6.584, 21.743], [-2.852, 9.488, 21.749], [0.053, 8.037, 21.741], [1.506, 3.679, 21.748], [-4.306, 6.583, 21.746], [-1.398, 5.132, 21.741], [0.053, 0.772, 21.744], [-5.755, 3.678, 21.746], [-2.851, 2.222, 21.744]]}}, {"contact_face": "(110)", "contact_strains_percent": [-0.4, -2.3], "area_angstrom2": 57.0, "formula": "Al15B32Ga12Sb26Ta38", "electron_barrier_eV": 0.62, "hole_barrier_eV": 0.23, "interface_energy_J_per_m2": 2.2, "rough_electron_barriers_at_the_semiconductors_upper_and_lower_faces_from_the_field_in_its_middle_eV": [0.37, 0.87], "k_mesh": [4, 4, 1], "largest_force_eV_per_angstrom": 0.053, "relaxation_settled": true, "thickest_mixed_layer_angstrom": 0.2, "contact_atoms": 70, "contact_atoms_over_3.6_angstrom_from_the_semiconductors": 48, "structure_from_the_learned_potential": {"lattice_angstrom": [[4.358, 4.358, 0.0], [-8.716, 4.358, 0.0], [3.45, 1.224, 40.303]], "species": ["Ta", "Ta", "Ta", "Ta", "B", "B", "B", "B", "B", "B", "B", "B", "Ta", "Ta", "Ta", "Ta", "Ta", "Ta", "Ta", "Ta", "Al", "Sb", "Sb", "Al", "Al", "Sb", "Sb", "Sb", "Sb", "Ga", "Ga", "Ga", "Sb", "Sb", "Sb", "Al", "Al", "Al", "Sb", "Sb", "Sb", "Ga", "Ga", "Ga", "Sb", "Sb", "Sb", "Al", "Al", "Al", "Sb", "Sb", "Sb", "Ga", "Ga", "Ga", "Sb", "Sb", "Sb", "Al", "Al", "Al", "Sb", "Sb", "Sb", "Ga", "Ga", "Ga", "Sb", "Sb", "Al", "Ta", "Ta", "Al", "Al", "Ta", "Ta", "Ta", "Ta", "B", "B", "B", "B", "B", "B", "B", "B", "Ta", "Ta", "Ta", "Ta", "Ta", "Ta", "Ta", "Ta", "B", "B", "B", "B", "B", "B", "B", "B", "Ta", "Ta", "Ta", "Ta", "Ta", "Ta", "Ta", "Ta", "B", "B", "B", "B", "B", "B", "B", "B", "Ta", "Ta", "Ta", "Ta"], "cartesian_positions_angstrom": [[-2.552, 6.79, -16.819], [-4.725, 4.616, -16.818], [0.687, 3.559, -16.757], [-1.494, 1.377, -16.757], [-4.266, 8.503, -15.942], [-6.44, 6.334, -15.941], [-0.97, 5.213, -15.804], [-3.145, 3.038, -15.799], [0.5, 1.566, -15.542], [2.674, 3.748, -15.522], [-4.924, 2.634, -15.499], [-2.746, 4.807, -15.481], [-6.631, 4.34, -14.817], [-4.454, 6.514, -14.763], [0.994, 5.436, -14.481], [-1.166, 3.241, -14.466], [-0.539, 0.451, -13.762], [-1.822, 6.09, -13.75], [1.615, 2.606, -13.757], [-4.02, 3.881, -13.725], [-4.487, 6.526, -12.037], [-6.667, 4.292, -11.94], [1.975, 4.475, -11.659], [-0.289, 2.292, -11.647], [-0.067, 6.324, -11.612], [-2.155, 4.248, -11.584], [-5.1, 6.544, -9.293], [0.584, 2.178, -9.089], [-3.668, 2.218, -9.069], [-4.42, 4.366, -7.776], [-0.024, -0.046, -7.732], [0.012, 4.423, -7.71], [-6.537, 4.358, -6.152], [2.179, 4.358, -6.152], [-2.179, 4.358, -6.152], [-2.179, 6.537, -4.608], [-6.537, 6.537, -4.608], [-2.179, 2.179, -4.608], [-4.358, 2.179, -3.064], [-4.358, 6.537, -3.064], [0.0, 2.179, -3.064], [-4.358, 4.358, -1.532], [0.0, 0.0, -1.532], [0.0, 4.358, -1.532], [-6.537, 4.358, 0.0], [2.179, 4.358, 0.0], [-2.179, 4.358, 0.0], [-2.179, 6.537, 1.544], [-6.537, 6.537, 1.544], [-2.179, 2.179, 1.544], [-4.358, 2.179, 3.088], [-4.358, 6.537, 3.088], [0.0, 2.179, 3.088], [-4.358, 4.358, 4.62], [0.0, 0.0, 4.62], [0.0, 4.358, 4.62], [-6.537, 4.358, 6.152], [2.179, 4.358, 6.152], [-2.179, 4.358, 6.152], [-2.235, 6.535, 7.725], [-6.573, 6.509, 7.7], [-2.19, 2.209, 7.658], [0.028, 6.387, 9.175], [-0.066, 1.969, 9.217], [-4.421, 6.575, 9.277], [-4.434, 4.269, 10.631], [3.748, 4.202, 11.069], [0.996, 3.53, 11.132], [-1.888, 4.136, 11.718], [-6.796, 5.011, 11.742], [0.628, 6.115, 11.846], [2.256, 4.442, 13.374], [-5.314, 3.387, 13.438], [0.108, 2.266, 13.537], [-3.23, 5.601, 13.563], [-3.76, 8.268, 14.175], [-0.492, 5.023, 14.196], [-2.638, 2.823, 14.226], [-5.9, 6.153, 14.268], [-2.18, 6.767, 15.166], [-1.113, 1.272, 15.17], [1.089, 3.481, 15.17], [-4.383, 4.564, 15.189], [1.488, 5.229, 15.518], [-6.144, 4.163, 15.523], [-0.701, 3.07, 15.538], [-3.974, 6.365, 15.564], [-2.369, 4.751, 16.407], [0.903, 1.466, 16.42], [-4.55, 2.565, 16.415], [3.076, 3.662, 16.436], [-1.853, 2.05, 17.326], [-5.121, 5.32, 17.336], [0.323, 4.223, 17.325], [-2.941, 7.5, 17.335], [-3.536, 3.736, 18.237], [1.906, 2.647, 18.244], [-1.359, 5.914, 18.237], [-0.272, 0.469, 18.246], [-5.303, 3.322, 18.602], [0.14, 2.235, 18.608], [-3.126, 5.503, 18.604], [2.317, 4.415, 18.612], [-6.996, 5.016, 19.522], [-1.544, 3.922, 19.518], [-4.817, 7.196, 19.526], [0.637, 6.099, 19.516], [-1.035, 1.233, 20.421], [-4.295, 4.494, 20.41], [1.144, 3.412, 20.421], [-2.116, 6.673, 20.411], [-2.703, 2.902, 21.322], [-6.001, 6.199, 21.333], [-0.524, 5.082, 21.323], [-3.821, 8.379, 21.334], [-4.478, 2.498, 21.678], [0.956, 1.422, 21.706], [-2.298, 4.677, 21.679], [3.133, 3.604, 21.706], [-6.178, 4.199, 22.579], [-0.719, 3.1, 22.642], [-4.0, 6.38, 22.579], [1.46, 5.278, 22.645]]}, "structure_relaxed_in_r2scan": {"lattice_angstrom": [[4.358, 4.358, 0.0], [-8.716, 4.358, 0.0], [3.438, 1.2, 40.3]], "species": ["Ta", "Ta", "Ta", "Ta", "B", "B", "B", "B", "B", "B", "B", "B", "Ta", "Ta", "Ta", "Ta", "Ta", "Ta", "Ta", "Ta", "Al", "Sb", "Sb", "Al", "Al", "Sb", "Sb", "Sb", "Sb", "Ga", "Ga", "Ga", "Sb", "Sb", "Sb", "Al", "Al", "Al", "Sb", "Sb", "Sb", "Ga", "Ga", "Ga", "Sb", "Sb", "Sb", "Al", "Al", "Al", "Sb", "Sb", "Sb", "Ga", "Ga", "Ga", "Sb", "Sb", "Sb", "Al", "Al", "Al", "Sb", "Sb", "Sb", "Ga", "Ga", "Ga", "Sb", "Sb", "Al", "Ta", "Ta", "Al", "Al", "Ta", "Ta", "Ta", "Ta", "B", "B", "B", "B", "B", "B", "B", "B", "Ta", "Ta", "Ta", "Ta", "Ta", "Ta", "Ta", "Ta", "B", "B", "B", "B", "B", "B", "B", "B", "Ta", "Ta", "Ta", "Ta", "Ta", "Ta", "Ta", "Ta", "B", "B", "B", "B", "B", "B", "B", "B", "Ta", "Ta", "Ta", "Ta"], "cartesian_positions_angstrom": [[-2.538, 6.802, -16.822], [-4.714, 4.627, -16.824], [0.706, 3.57, -16.762], [-1.478, 1.388, -16.76], [-4.26, 8.524, -15.933], [-6.426, 6.351, -15.937], [-0.96, 5.229, -15.782], [-3.138, 3.05, -15.77], [0.517, 1.577, -15.546], [2.693, 3.76, -15.526], [-4.901, 2.632, -15.503], [-2.718, 4.803, -15.49], [-6.612, 4.345, -14.854], [-4.429, 6.517, -14.779], [1.02, 5.425, -14.396], [-1.124, 3.226, -14.439], [-0.526, 0.461, -13.777], [-1.829, 6.12, -13.767], [1.628, 2.626, -13.784], [-4.041, 3.918, -13.729], [-4.515, 6.505, -12.013], [-6.634, 4.251, -11.956], [1.994, 4.494, -11.656], [-0.186, 2.285, -11.653], [-0.052, 6.338, -11.608], [-2.093, 4.212, -11.651], [-5.062, 6.534, -9.26], [0.62, 2.17, -9.08], [-3.674, 2.22, -9.086], [-4.408, 4.345, -7.742], [-0.016, -0.041, -7.716], [0.016, 4.436, -7.702], [-6.537, 4.358, -6.152], [2.179, 4.358, -6.152], [-2.179, 4.358, -6.152], [-2.179, 6.537, -4.608], [-6.537, 6.537, -4.608], [-2.179, 2.179, -4.608], [-4.358, 2.179, -3.064], [-4.358, 6.537, -3.064], [0.0, 2.179, -3.064], [-4.358, 4.358, -1.532], [0.0, 0.0, -1.532], [0.0, 4.358, -1.532], [-6.537, 4.358, 0.0], [2.179, 4.358, 0.0], [-2.179, 4.358, 0.0], [-2.179, 6.537, 1.544], [-6.537, 6.537, 1.544], [-2.179, 2.179, 1.544], [-4.358, 2.179, 3.088], [-4.358, 6.537, 3.088], [0.0, 2.179, 3.088], [-4.358, 4.358, 4.62], [0.0, 0.0, 4.62], [0.0, 4.358, 4.62], [-6.537, 4.358, 6.152], [2.179, 4.358, 6.152], [-2.179, 4.358, 6.152], [-2.232, 6.536, 7.733], [-6.575, 6.508, 7.704], [-2.164, 2.214, 7.653], [0.052, 6.387, 9.157], [-0.058, 1.982, 9.262], [-4.429, 6.533, 9.29], [-4.436, 4.253, 10.69], [3.766, 4.165, 11.041], [1.017, 3.609, 11.11], [-1.861, 4.25, 11.697], [-6.828, 5.025, 11.792], [0.657, 6.153, 11.817], [2.243, 4.448, 13.366], [-5.312, 3.378, 13.387], [0.105, 2.266, 13.524], [-3.296, 5.644, 13.478], [-3.779, 8.28, 14.184], [-0.5, 5.006, 14.208], [-2.616, 2.812, 14.203], [-5.902, 6.152, 14.272], [-2.174, 6.742, 15.126], [-1.102, 1.258, 15.151], [1.089, 3.482, 15.152], [-4.36, 4.535, 15.152], [1.495, 5.223, 15.504], [-6.122, 4.137, 15.484], [-0.699, 3.06, 15.522], [-3.95, 6.335, 15.532], [-2.357, 4.729, 16.411], [0.909, 1.456, 16.418], [-4.538, 2.546, 16.399], [3.082, 3.647, 16.435], [-1.844, 2.035, 17.315], [-5.111, 5.304, 17.307], [0.336, 4.204, 17.313], [-2.928, 7.481, 17.307], [-3.536, 3.724, 18.22], [1.909, 2.634, 18.236], [-1.356, 5.902, 18.22], [-0.269, 0.46, 18.238], [-5.292, 3.306, 18.585], [0.149, 2.214, 18.597], [-3.116, 5.484, 18.586], [2.326, 4.398, 18.608], [-6.995, 5.008, 19.519], [-1.542, 3.91, 19.511], [-4.814, 7.185, 19.523], [0.637, 6.09, 19.509], [-1.028, 1.219, 20.402], [-4.288, 4.482, 20.395], [1.149, 3.395, 20.398], [-2.108, 6.656, 20.395], [-2.694, 2.886, 21.322], [-6.002, 6.191, 21.332], [-0.516, 5.062, 21.321], [-3.824, 8.375, 21.334], [-4.462, 2.474, 21.665], [0.958, 1.409, 21.703], [-2.288, 4.656, 21.675], [3.135, 3.592, 21.705], [-6.183, 4.197, 22.576], [-0.708, 3.082, 22.651], [-4.008, 6.378, 22.572], [1.466, 5.262, 22.645]]}}], "notes_on_the_results": {"notes": ["the search could add or remove atoms at the chemical potentials given, as if from a reservoir, and the interface energy includes what that gained; had the two crystals been their only source, with pure elements left over or the alloy's proportions shifted, the same cells would give 2.47 J/m², or less if those elements reacted in turn", "along (001) this ordered alloy is a stack of pure planes, and the search tried only three of each face's four endings, so which parent compound's layer meets the contact, and a surplus of up to a plane, may come from that limit or from only a slight preference"]}, "run_times": ["structure search with the learned potential PET-MAD, 7 runs (83 to 234 atoms): 559 to 1,646 s each on 16 vCPUs (AMD EPYC).", "r²SCAN relaxation in our DFT code (234 atoms): 302 s on 60 vCPUs (AMD EPYC).", "r²SCAN single point in our DFT code (234 atoms): 622 s on 60 vCPUs (AMD EPYC).", "r²SCAN relaxation in our DFT code, 2 runs (123 to 201 atoms): 179 to 663 s each on 16 vCPUs (AMD EPYC, Intel Xeon).", "r²SCAN single point in our DFT code (201 atoms): 218 s on 60 vCPUs (AMD EPYC).", "r²SCAN single point in our DFT code (123 atoms): 191 s on 16 vCPUs (AMD EPYC)."]}